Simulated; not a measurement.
{"formula": "Rb2KCoF6", "space_group": "C2/m", "property": "Bader charges", "method": {"name": "r²SCAN+U (U = 2.3 eV on Co), with Bader's analysis of the density", "program": "our DFT code", "known_error": "In our tests on over 100 crystals, our DFT code's and VASP's mean charges of an element differed by 0.01 e in the median, and by about 0.3 e at most, in perchlorates, where our DFT code's match a calculation with all the electrons."}, "notes": ["A Bader charge is not an oxidation state: in a salt it's usually smaller, and in an alloy it also counts how the atoms share the space.", "Our own script averages the atoms' charges, and gives any maximum of the density on a bond between two like atoms of a non-metal or metalloid to those atoms.", "The remaining notes are on the crystal's structure and ground state.", "In our tests on five chlorides and bromides, the gap in r²SCAN with a U was up to 1.5 eV too narrow. We have tested no fluoride, whose gap may be several eV too narrow.", "r²SCAN+U can choose the wrong magnetic order, or give one to a crystal that really has none.", "With a U, an order of the d orbitals can distort a crystal far more than it really does."], "caution": "The crystal's structure or ground state is in some doubt; see the notes after the results.", "values": {"mean_charges_e": {"Rb": 0.92, "K": 0.88, "Co": 1.99, "F": -0.78}, "mean_basin_volumes_Å3": {"Rb": 26.2, "K": 17.5, "Co": 7.1, "F": 15.7}}, "structure": {"cell": {"a": 10.757, "b": 6.196, "c": 6.255, "beta": 124.67}, "sites": [["Rb", "4i", 0.2477, 0, 0.7454], ["K", "2a", 0, 0, 0], ["Co", "2d", 0, 0.5, 0.5], ["F", "4i", 0.2831, 0, 0.2382], ["F", "8j", 0.0243, 0.2792, 0.3137]], "relaxed_in": "r²SCAN+U (U = 2.3 eV on Co)", "starting_structure": "a calculated one from the Materials Project"}, "ground_state": {"method": "r²SCAN+U", "program": "our DFT code", "energy_above_hull_meV_per_atom": 0, "magnetic_order": "antiferromagnetic"}, "notes_on_the_results": {"notes": ["The remaining notes are on the crystal's structure and ground state.", "The crystal's relaxation began in space group Fm-3m with 10 atoms in the primitive cell, and didn't keep that symmetry.", "Against the structure on which the magnetic orders were first compared, the lowest one's relaxation strains the crystal by up to 1.1% and shifts atoms by up to 0.28 Å."]}, "run_times": {"this_property": ["Our DFT code, r²SCAN+U single point with Bader charges (20 atoms, 108 k-points, spin-polarised): 24 s on 16 vCPUs (AMD EPYC)."]}}